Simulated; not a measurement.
{"formula": "Fe2P", "space_group": "P-62m", "property": "relaxed structure and ground state", "method": {"name": "LDA", "program": "dft", "in_general": "The crystal is relaxed with density functional theory in a plane-wave PAW code, using LDA, the local density approximation, with spin. DFT starts from a learned potential's guess (PET-MAD or PET-OMat) where that lies near the starting structure, and from the starting structure too where the guess goes far. A few collinear magnetic orders are tried wherever a moment survives, and the relaxation keeps the starting symmetry unless such an order lowers it. All this is at 0 K, for perfectly ordered crystals, without zero-point energy, spin–orbit coupling, a Hubbard U or long-range dispersion forces.", "caveats": ["Its PAW files were made for PBE, and in tests two programs' LDA formation energies typically differed by 0.01 eV per atom, and by 0.02 in oxides."]}, "structure": {"cell": {"a": 5.564, "c": 3.414}, "sites": [["Fe", "3f", 0.4014, 0, 0], ["Fe", "3g", 0.7429, 0, 0.5], ["P", "1a", 0, 0, 0], ["P", "2d", "1/3", "2/3", 0.5]], "relaxed_in": "LDA", "starting_structure": "a measured one from the Crystallography Open Database", "before_relaxation": {"space_group": "P-62m", "cell": {"a": 5.868, "c": 3.458}, "sites": [["Fe", "3f", 0.404, 0, 0], ["Fe", "3g", 0.745, 0, 0.5], ["P", "1a", 0, 0, 0], ["P", "2d", "1/3", "2/3", 0.5]]}}, "values": {"volume_Å3_per_atom": 10.17, "density_g_per_cm3": 7.76, "formation_energy_eV_per_atom": -0.538, "band_gap_eV": 0.0, "magnetic_order": "ferromagnetic", "net_spin_moment_μB_per_formula_unit": 1.34, "largest_atomic_spin_moment_μB": 1.13}, "measured": ["Measured at 295 K: a = 5.868 Å and c = 3.458 Å (Fujii et al., Journal of the Physical Society of Japan, 1979; COD 9012615). The relaxed volume is 11.2% smaller. In the measured cell, the relaxed fractional coordinates put every atom within 0.02 Å of its measured place."], "notes_on_the_results": {"notes": ["Relaxed Fe₂P: space group P-62m, 9 atoms in the primitive cell, 10.17 Å³ per atom, 7.76 g/cm³", "Neighbours: Fe1 has 5 P (1 at 2.23 and 4 at 2.41 Å) and 10 Fe (2 at 2.55, 4 at 2.60 and 4 at 2.94 Å). Fe2 has 4 P (2 at 2.10 and 2 at 2.23 Å) and 8 Fe (2 at 2.48, 2 at 2.55 and 4 at 2.60 Å) [FeP₄ tetrahedron, angles 100 to 114°]. P1 has 9 Fe at 2.23 Å [PFe₉ tricapped trigonal prism]. P2 has 9 Fe (3 at 2.10 and 6 at 2.41 Å) [PFe₉ tricapped trigonal prism].", "Formation energy: −0.538 eV per atom, from hcp Fe (space group P6_3/mmc; LDA puts this form 160 meV per atom lower than bcc Fe) and black P (space group Cmce; measured enthalpies usually start from red P or else from white P, which lies higher).", "Magnetism: undecided, since the lowest states are too close to rank with confidence. One has opposed spins and no net moment, and the results here are for another, which is ferromagnetic, with a net moment of 1.34 μB per formula unit (μ₀M = 0.511 T). The moments within atomic spheres, whose radii are about 0.4 of each atom's shortest bond and so grow with it, are Fe1 1.13, Fe2 0.23, P1 −0.04 μB.", "This is the lowest state found from 22 collinear starts. On the structure relaxed from parallel spins, rougher runs with fewer k-points give the states these energies in meV per magnetic atom, by the share of Fe1–Fe1 pairs that are opposed: parallel, 0; none at 2.94 Å and all at 3.41 Å, +3.5; 2/3 at 2.94 Å and none at 3.41 Å (0.7 to 1.2 μB on Fe), +52; 2/3 at 2.94 Å and all at 3.41 Å (0.6 to 1.0 μB on Fe), +62. With each relaxed and with the full k-points, the best other state lies 1.2 meV per magnetic atom higher. The list leaves out the state without moments, which lies at +71. The atoms that count as magnetic here are half of the Fe.", "Band gap (LDA): none, so it is a metal. The density of states at the Fermi level, averaged over about 0.1 eV, is 0.89 per eV per atom. Its spin polarisation is 55%, in favour of the majority spin."]}, "run_times": {"this_calculation": ["LDA single point, 13 runs: from 6 s (9 atoms, 112 k-points, spin-polarised) to 32 s (9 atoms, 1,296 k-points, spin-polarised) on 4 vCPUs (AMD EPYC), summing to 3.8 min.", "LDA single point, 4 runs (18 atoms, spin-polarised): from 13 s (245 k-points, light settings) to 28 s (648 k-points) on 16 vCPUs, summing to 82 s.", "LDA relaxation (9 atoms, 539 k-points, spin-polarised, 7 steps): 16 s on 4 vCPUs (AMD EPYC).", "LDA relaxation, 3 runs (spin-polarised): from 14 s (9 atoms, 539 k-points, 8 steps) to 28 s (18 atoms, 294 k-points, 6 steps) on 16 vCPUs, summing to 58 s.", "LDA single point, with its SCF unconverged, 4 runs (spin-polarised, light settings): from 2.4 min (9 atoms, 490 k-points) to 4.9 min (18 atoms, 240 k-points) on 4 vCPUs (AMD EPYC), summing to 14 min.", "LDA single point, 6 runs (spin-polarised, light settings): from 38 s (9 atoms, 490 k-points) to 3.4 min (18 atoms, 240 k-points) on 16 vCPUs, summing to 10 min.", "LDA single point, 6 runs (spin-polarised, light settings): from 24 s to 3.5 min (both of those: 9 atoms, 360 k-points) on 4 vCPUs (AMD EPYC), summing to 7.6 min.", "LDA single point with band energies (9 atoms, 1,296 k-points, bands at 204 k-points, spin-polarised): 27 s on 16 vCPUs (Intel Xeon).", "Together these used 5.3 vCPU-hours."]}}